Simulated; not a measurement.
{"property": "hyperfine couplings of a paramagnetic defect, as ESR and ENDOR would see them", "host": "bixbyite Y₂O₃", "formula": "Y2O3", "defect": "an interstitial H next to an interstitial H", "symbol": "H_i–H_i", "charge": 1, "spin_S": "1/2", "method": "Every coupling is calculated by DFT, and not measured, in the plane-wave PAW program VASP 6.6.1 (a patched build), with the tensors as in Szász, Hornos, Marsman and Gali (Phys. Rev. B 88, 075202). Each is under its method's name: the screened hybrid HSE06; DD-PBE0, an unscreened hybrid with a share of 1/ε∞ = 0.267 of exact exchange (with ε∞ from r²SCAN in our DFT code); the meta-GGA r²SCAN; or the GGA PBEsol. With less exact exchange a trapped carrier tends to spread further. The cell has 160 sites, on r²SCAN's lattice from our DFT code, with the Γ point alone, a cutoff of 400 eV and the PAW files H, O and Y_sv. The starting structure and the spin came from an earlier search over sites, shapes and spins, in r²SCAN and HSE06 in our DFT code. HSE06 relaxed it at that spin, aiming at forces under 0.05 eV/Å. Each method was then made self-consistent at that one structure and spin, from HSE06's orbitals. The contact term includes VASP's perturbative term for the core's polarisation at O, which VASP finds with a GGA's potential in every method. It leaves out the frozen core's polarisation at Y. The calculation is scalar-relativistic, with no spin–orbit coupling, and so has no g shift and no orbital term. It has no vibrations either. Nuclear spins, moments and abundances are from EasySpin's table, after Stone (IAEA INDC(NDS)-0658 and 0650).", "lab_check": "For nuclei other than transition-metal guests' own, the method passed its check against 73 measured couplings of 45 centres: HSE06's median error in a coupling's size was 7%, with 65 within 30%. DD-PBE0's was 7%, r²SCAN's 10% and PBEsol's 19%. HSE06's median error in 16 measured quadrupole couplings' sizes was 8%, and 58 of 71 centres had the point group of their source's model. Signs weren't checked, and many of the measured values were read from abstracts or from others' tables. Another 8 measured centres have no finished calculation.", "known_error": "In tests in HSE06 on a few centres, the largest coupling of the atom with the most spin changed by up to 7% in a cell twice as large (5 centres, in SiC, AlN, Si₃N₄ and HfO₂), by up to 3% with a higher cutoff and finer grids (9 centres), and by under 1% when relaxed further (10). In the first two of those tests, weaker couplings changed by up to 11% and 6%. All of those were at the Γ point. For five more centres in smaller cells of InGaZnO₄, In₂O₃ and ZnO, three of them at a mean-value point, the higher cutoff and finer grids changed none by over 4%. In narrower gaps the spin reaches further, and the errors are larger: for Se⁺ in Si, in PBEsol, 512 sites on a mesh changed the nearest Si's coupling by about 20%, and a weaker one by over a factor of two. Each PAW file was tested on a few small radicals or free ions, against all-electron X2C in PySCF in the same functional, with the coupling's operator by our own code. Each isotope below has VASP's error in a for the worst test with s-like spin, and for the worst with pure p or d spin, whose a comes from polarisation alone, where there was such a test. Those errors are percentages of the all-electron HSE06 value, and a positive one lies on the side away from zero. With p or d spin, much of r²SCAN's and PBEsol's difference from HSE06 in a is this error in the core's treatment, so b and the atoms' spins compare the functionals more fairly. The field gradients weren't tested in that way. Quadrupole couplings of B, Zn, Ga, Ge and In may be somewhat off. Searching 61 defects again, with three times the random moves, found a lower state at 7 of their 183 stable charges (4%).", "definitions": "Couplings are for H = S·A·I, with the state's whole spin S, and include the sign of the isotope's magnetic moment. The isotropic part a is the contact term. The axial part b is half of the dipolar principal value of largest size, so an axial tensor has a + 2b along its axis and a − b across it. At g = 2, 28.0 MHz splits a line by 1 mT. Vzz is the electric field gradient's principal value of largest size, and η is |Vxx − Vyy|/|Vzz|. In the methods other than HSE06, b and Vzz are from the principal values whose axes lie nearest to HSE06's. An atom's spin is the net spin, in electrons, of all the space that is nearer to it than to any other atom, so a vacancy's is shared among its neighbours. The parts by angular momentum are those within its PAW sphere, which misses much of a diffuse orbital and can take in some of a neighbour's. Places are in Å from the defect's middle. They and the axes are in the Cartesian frame of the primitive cell below. A small v is a vacancy.", "notes": ["In the search this charge was never the lowest, at any Fermi level in the gap, so it would be seen only out of equilibrium, as after light or irradiation."], "structure_in_HSE06": {"in_words": "One H lies between the sites, with 1 O at 0.99 Å. One H lies between the sites, with 6 O at 2.33 to 2.59 Å and 4 Y at 2.40 to 2.46 Å. Those two atoms are 4.67 Å apart.", "atoms_as_element_x_y_z_spin": ["H 1.84 0.79 1.20 0.00", "H -1.84 -0.79 -1.20 0.60", "O 1.22 1.47 1.57 0.00", "O 3.09 -0.55 1.70 0.00", "O -1.81 -1.09 -3.51 0.10", "Y 2.16 0.47 3.49 0.00", "O -1.80 -3.19 -1.17 0.07", "Y -0.18 -2.13 -2.33 0.00", "Y -3.20 0.52 -2.69 0.00", "O -4.25 -0.63 -1.06 0.07", "Y -3.19 -2.13 0.32 0.00", "Y -0.65 0.82 0.21 0.00", "O 0.66 -0.74 -0.71 0.05", "O -2.20 1.73 -1.08 0.05", "O -1.71 -0.75 1.38 0.04", "Y 2.12 3.27 0.23 0.00", "O 3.58 1.81 -0.72 0.00", "O 0.71 2.13 -1.17 0.00", "Y 2.12 -2.14 0.32 0.00", "Y 4.77 0.19 0.32 0.00"]}, "spin_on_all_atoms_by_element": {"HSE06": {"H": 0.6, "O": 0.4, "Y": 0.0}, "DD-PBE0": {"H": 0.61, "O": 0.39, "Y": 0.0}, "r²SCAN": {"H": 0.56, "O": 0.44, "Y": 0.0}, "PBEsol": {"H": 0.5, "O": 0.48, "Y": 0.02}}, "isotopes": {"¹H": {"I": "1/2", "γ/2π_MHz/T": 42.577, "natural_abundance_percent": 99.9885, "tests_on_radicals": {"with s-like spin": {"all_electron_a_in_HSE06_MHz": 1440, "VASP's_error_percent": {"HSE06": 0, "r²SCAN": 1, "PBEsol": 0}}}}, "¹⁷O": {"I": "5/2", "γ/2π_MHz/T": -5.774, "Q_barn": -0.0256, "natural_abundance_percent": 0.038, "tests_on_radicals": {"with s-like spin": {"all_electron_a_in_HSE06_MHz": -275, "VASP's_error_percent": {"HSE06": 3, "r²SCAN": 15, "PBEsol": 6}}, "with pure p spin": {"all_electron_a_in_HSE06_MHz": -58.8, "VASP's_error_percent": {"HSE06": 5, "r²SCAN": 69, "PBEsol": 19}}, "VASP's_error_in_b_in_HSE06_percent": 2}}, "⁸⁹Y": {"I": "1/2", "γ/2π_MHz/T": -2.095, "natural_abundance_percent": 100.0, "tests_on_radicals": {"with pure d spin": "none", "with s-like spin": {"all_electron_a_in_HSE06_MHz": -782, "VASP's_error_percent": {"HSE06": 3, "r²SCAN": 4, "PBEsol": 3}}, "VASP's_error_in_b_in_HSE06_percent": 8}}}, "about_the_shells": "No symmetry was imposed on the runs. The approximate point group has those of the crystal's operations that keep the nearby atoms within 0.07 Å (0.2 Å in a flexible network, if its bonds match), and the main spins and their couplings within 15%, in HSE06 or on a mesh if one was run. Spins and tensors are averaged over it, since the supercell and its k-point often have less symmetry than the defect. Where they split like nuclei by more than that, the group found is too low. A shell is the nuclei of one element that lie about as far from the defect's middle and whose principal values match within about 5% of the largest, by symmetry or by chance. Its values are their mean, and its place, neighbours and axis are those of one of them. Only the defect's own atoms, those with the most spin and the most strongly coupled are given, and none that lies nearly as close to the defect's image in the next cell. The values are for one frozen structure, whose spin can be gathered on fewer atoms than ESR finds. A real centre that hops or tunnels between like distortions shows their average, and one on another of the host's sites may differ.", "approximate_point_group": "C1", "shells": [{"nucleus": "¹H", "count": 1, "role": "the defect's own and the one with the most spin in HSE06", "place_Å": "-1.84 -0.79 -1.20", "neighbours": "6 O at 2.33 to 2.59 Å and 4 Y at 2.40 to 2.46 Å", "spin_on_each_atom": {"HSE06": 0.603, "DD-PBE0": 0.61, "r²SCAN": 0.56, "PBEsol": 0.5}, "spin_in_its_sphere_in_HSE06": {"s": 0.293}, "isotropic_a_MHz": {"HSE06": 1097, "DD-PBE0": 1112, "r²SCAN": 1062, "PBEsol": 873}, "axial_b_MHz": {"HSE06": 0.77, "DD-PBE0": 0.77, "r²SCAN": 0.75, "PBEsol": 0.65}, "principal_values_in_HSE06_MHz": [1099, 1097, 1096]}, {"nucleus": "¹H", "count": 1, "role": "the defect's own", "place_Å": "1.84 0.79 1.20", "from_the_nearest_atom_with_the_most_spin_Å": 4.67, "neighbours": "1 O at 0.99 Å and 3 Y at 2.33 to 2.68 Å", "spin_on_each_atom": {"HSE06": 0.0, "DD-PBE0": 0.0, "r²SCAN": 0.0, "PBEsol": 0.0}, "isotropic_a_MHz": {"HSE06": -0.07, "DD-PBE0": -0.06, "r²SCAN": -0.08, "PBEsol": -0.09}, "axial_b_MHz": {"HSE06": 0.71, "DD-PBE0": 0.71, "r²SCAN": 0.7, "PBEsol": 0.68}, "principal_values_in_HSE06_MHz": [1.36, -0.93, -0.63], "axis_of_b_in_HSE06": "0.72 0.40 0.56"}, {"nucleus": "¹⁷O", "count": 1, "place_Å": "-1.81 -1.09 -3.51", "from_the_nearest_atom_with_the_most_spin_Å": 2.33, "neighbours": "4 Y at 2.26 to 2.33 Å and 1 H at 2.33 Å", "spin_on_each_atom": {"HSE06": 0.097, "DD-PBE0": 0.095, "r²SCAN": 0.104, "PBEsol": 0.105}, "spin_in_its_sphere_in_HSE06": {"s": 0.004, "p": 0.086}, "isotropic_a_MHz": {"HSE06": -25.0, "DD-PBE0": -25.4, "r²SCAN": -28.9, "PBEsol": -18.1}, "core's_part_of_a_in_HSE06_MHz": 14.0, "axial_b_MHz": {"HSE06": -16.5, "DD-PBE0": -16.4, "r²SCAN": -17.4, "PBEsol": -16.5}, "principal_values_in_HSE06_MHz": [-58.0, -8.67, -8.49], "axis_of_b_in_HSE06": "0.04 0.19 0.98", "quadrupole_coupling_eQVzz/h_MHz": {"HSE06": -1.46, "DD-PBE0": -1.45, "r²SCAN": -1.5, "PBEsol": -1.42}, "η_in_HSE06": 0.55}, {"nucleus": "¹⁷O", "count": 1, "place_Å": "-1.80 -3.19 -1.17", "from_the_nearest_atom_with_the_most_spin_Å": 2.4, "neighbours": "4 Y at 2.26 to 2.33 Å and 1 H at 2.40 Å", "spin_on_each_atom": {"HSE06": 0.068, "DD-PBE0": 0.067, "r²SCAN": 0.074, "PBEsol": 0.077}, "spin_in_its_sphere_in_HSE06": {"s": 0.003, "p": 0.061}, "isotropic_a_MHz": {"HSE06": -18.1, "DD-PBE0": -18.3, "r²SCAN": -20.7, "PBEsol": -13.2}, "core's_part_of_a_in_HSE06_MHz": 9.97, "axial_b_MHz": {"HSE06": -11.9, "DD-PBE0": -11.8, "r²SCAN": -12.6, "PBEsol": -12.2}, "principal_values_in_HSE06_MHz": [-41.8, -6.25, -6.11], "axis_of_b_in_HSE06": "-0.03 1.00 0.02", "quadrupole_coupling_eQVzz/h_MHz": {"HSE06": -1.27, "DD-PBE0": -1.26, "r²SCAN": -1.3, "PBEsol": -1.3}, "η_in_HSE06": 0.44}, {"nucleus": "¹⁷O", "count": 1, "place_Å": "-4.25 -0.63 -1.06", "from_the_nearest_atom_with_the_most_spin_Å": 2.43, "neighbours": "4 Y at 2.26 to 2.32 Å and 1 H at 2.43 Å", "spin_on_each_atom": {"HSE06": 0.067, "DD-PBE0": 0.066, "r²SCAN": 0.072, "PBEsol": 0.076}, "spin_in_its_sphere_in_HSE06": {"s": 0.003, "p": 0.06}, "isotropic_a_MHz": {"HSE06": -17.8, "DD-PBE0": -18.0, "r²SCAN": -20.5, "PBEsol": -13.1}, "core's_part_of_a_in_HSE06_MHz": 9.81, "axial_b_MHz": {"HSE06": -11.7, "DD-PBE0": -11.6, "r²SCAN": -12.4, "PBEsol": -12.0}, "principal_values_in_HSE06_MHz": [-41.1, -6.2, -6.08], "axis_of_b_in_HSE06": "1.00 -0.04 0.00", "quadrupole_coupling_eQVzz/h_MHz": {"HSE06": -1.27, "DD-PBE0": -1.26, "r²SCAN": -1.31, "PBEsol": -1.31}, "η_in_HSE06": 0.4}, {"nucleus": "¹⁷O", "count": 1, "place_Å": "0.66 -0.74 -0.71", "from_the_nearest_atom_with_the_most_spin_Å": 2.54, "neighbours": "4 Y at 2.24 to 2.32 Å and 1 H at 2.54 Å", "spin_on_each_atom": {"HSE06": 0.051, "DD-PBE0": 0.051, "r²SCAN": 0.056, "PBEsol": 0.06}, "spin_in_its_sphere_in_HSE06": {"s": 0.002, "p": 0.046}, "isotropic_a_MHz": {"HSE06": -12.8, "DD-PBE0": -13.0, "r²SCAN": -15.2, "PBEsol": -9.32}, "core's_part_of_a_in_HSE06_MHz": 7.57, "axial_b_MHz": {"HSE06": -9.08, "DD-PBE0": -9.0, "r²SCAN": -9.74, "PBEsol": -9.65}, "principal_values_in_HSE06_MHz": [-31.0, -3.8, -3.71], "axis_of_b_in_HSE06": "0.97 0.00 0.25", "quadrupole_coupling_eQVzz/h_MHz": {"HSE06": -1.22, "DD-PBE0": -1.22, "r²SCAN": -1.27, "PBEsol": -1.24}, "η_in_HSE06": 0.44}, {"nucleus": "¹⁷O", "count": 1, "place_Å": "-2.20 1.73 -1.08", "from_the_nearest_atom_with_the_most_spin_Å": 2.55, "neighbours": "4 Y at 2.21 to 2.33 Å", "spin_on_each_atom": {"HSE06": 0.049, "DD-PBE0": 0.048, "r²SCAN": 0.053, "PBEsol": 0.058}, "spin_in_its_sphere_in_HSE06": {"s": 0.002, "p": 0.044}, "isotropic_a_MHz": {"HSE06": -11.7, "DD-PBE0": -11.8, "r²SCAN": -13.9, "PBEsol": -8.49}, "core's_part_of_a_in_HSE06_MHz": 7.19, "axial_b_MHz": {"HSE06": -8.65, "DD-PBE0": -8.6, "r²SCAN": -9.3, "PBEsol": -9.26}, "principal_values_in_HSE06_MHz": [-29.0, -3.07, -2.99], "axis_of_b_in_HSE06": "-0.17 0.98 0.12", "quadrupole_coupling_eQVzz/h_MHz": {"HSE06": -0.81, "DD-PBE0": -0.81, "r²SCAN": -0.84, "PBEsol": -0.79}, "η_in_HSE06": 0.76}, {"nucleus": "⁸⁹Y", "count": 1, "place_Å": "-3.19 -2.13 0.32", "from_the_nearest_atom_with_the_most_spin_Å": 2.44, "neighbours": "6 O at 2.28 to 2.30 Å and 1 H at 2.44 Å", "spin_on_each_atom": {"HSE06": -0.002, "DD-PBE0": -0.002, "r²SCAN": -0.002, "PBEsol": 0.001}, "spin_in_its_sphere_in_HSE06": {"s": -0.002, "p": -0.003, "d": -0.001, "f": 0.003}, "isotropic_a_MHz": {"HSE06": 8.91, "DD-PBE0": 9.01, "r²SCAN": 8.8, "PBEsol": 6.47}, "axial_b_MHz": {"HSE06": -0.28, "DD-PBE0": -0.28, "r²SCAN": -0.21, "PBEsol": -0.19}, "principal_values_in_HSE06_MHz": [9.21, 9.17, 8.36], "axis_of_b_in_HSE06": "0.59 0.59 -0.55"}], "agreement_between_methods": {"about": "Each is against HSE06. The overlap is 1 − Σ|s − s′|/Σ(|s| + |s′|) over all atoms, and is 1 where their spins are the same. The counts and the mean are over the shells above that have a principal value of 5 MHz or more in HSE06, and the mean is of the changes' sizes, in the principal value whose axis lies nearest to that of HSE06's largest. DD-PBE0 has nearly HSE06's share of exact exchange in this host, so their agreement is little test.", "DD-PBE0": {"overlap_of_the_atoms'_spins": 0.99, "shells_with_the_same_sign_of_a": "7 of 7", "same_strongest_shell": true, "mean_change_in_the_largest_principal_value_percent": 0}, "r²SCAN": {"overlap_of_the_atoms'_spins": 0.96, "shells_with_the_same_sign_of_a": "7 of 7", "same_strongest_shell": true, "mean_change_in_the_largest_principal_value_percent": 8}, "PBEsol": {"overlap_of_the_atoms'_spins": 0.9, "shells_with_the_same_sign_of_a": "7 of 7", "same_strongest_shell": true, "mean_change_in_the_largest_principal_value_percent": 13}}, "host_crystal": {"space_group": "Ia-3", "primitive_cell_Å": ["5.3045 5.3045 5.3045", "5.3045 -5.3045 -5.3045", "-5.3045 5.3045 -5.3045"], "supercell_matrix": [[-1, 1, 0], [0, -1, 1], [1, 2, 1]], "nearest_image_Å": 15}, "run_times": ["a rough start in PBEsol or PBEsol+U, an HSE06 relaxation, and the couplings in HSE06 and then in the three other methods, in VASP (162 atoms): 6,122 s on 32 vCPUs (AMD EPYC)."]}